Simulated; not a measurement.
{"formula": "LiYP4O12", "space_group": "C2/c", "property": "large polarons", "method": {"name": "r²SCAN, by Fröhlich's model and Feynman's solution of it, from the band masses, the Born charges and the vibrations at Γ", "program": "dft", "known_error": "In our tests on six simple semiconductors and halides, the electrons' coupling lay within 20% of the value that follows from measurements in five (listed by Devreese, arXiv:cond-mat/0004497) and was half of it in CuCl (whose measured phonon we took from memory), and holes, edges of d or f bands and compounds of Pb, Bi or Po weren't tested."}, "notes": ["Masses are in electron masses, at the polar phonons' energy from each band edge, and α is the Fröhlich coupling. The model leaves out short-range forces, which can trap a carrier whatever its α.", "Here k is in the reciprocal vectors of the cell that is given.", "The remaining notes are on the crystal's structure and ground state.", "The gap in r²SCAN is typically 20 to 30% too narrow, by our tests."], "caution": "Some of these results are doubtful; see the notes after them.", "structure": {"cell": {"a": 16.26, "b": 7.025, "c": 9.581, "beta": 126.13}, "sites": [["Li", "4e", 0, 0.2065, 0.25], ["Y", "4e", 0, 0.7028, 0.25], ["P", "8f", 0.1372, 0.0531, 0.615], ["P", "8f", 0.1461, 0.3489, 0.1953], ["O", "8f", 0.0646, 0.0038, 0.4271], ["O", "8f", 0.0703, 0.4149, 0.2244], ["O", "8f", 0.1129, 0.2171, 0.683], ["O", "8f", 0.1279, 0.3833, 0.0261], ["O", "8f", 0.1567, 0.1245, 0.2338], ["O", "8f", 0.2449, 0.0792, 0.6477]], "relaxed_in": "r²SCAN", "starting_structure": "a calculated one from the Materials Project"}, "values": {"electron_frohlich_coupling": 2.41, "electron_polaron_binding_meV": 179, "electron_polaron_mass_m_e": 0.87, "hole_frohlich_coupling": 12.4, "hole_polaron_binding_meV": null, "hole_polaron_mass_m_e": null, "mean_longitudinal_polar_phonon_meV": 72}, "ground_state": {"method": "r²SCAN", "program": "dft", "energy_above_hull_meV_per_atom": 0, "magnetic_order": "none"}, "notes_on_the_results": {"notes": ["ε∞ is 2.60 and ε₀ is 6.28, and 1/ε∞ − 1/ε₀, as a mean over directions, is 0.225. The longitudinal polar modes that screen most lie between 26 and 161 meV. One mean stands for them only roughly.", "Electrons, at Γ: the conductivity mass is 0.54, and α uses ⟨√m⟩² = 0.54. Summed over the polar modes, α is 2.41, and with a mean phonon of 72 meV the length √(ħ/2mω) is 9.9 Å. The polaron is bound by 179 meV, and its mass is 0.87.", "Holes, at a point near k = (0, 0.31, 0): the conductivity mass is 14, and α uses ⟨√m⟩² = 14. Summed over the polar modes, α is 12.35, and with a mean phonon of 72 meV the length √(ħ/2mω) is 1.9 Å. The polaron is bound by 1380 meV, and its mass is 5100. The polaron's binding and mass count as no value, since so strongly coupled a carrier may well trap itself and hop, which a large polaron's model doesn't describe."]}, "run_times": {"this_property": ["r²SCAN DFPT Γ-point phonons, permittivity and Born charges with their ground state (36 atoms, 24 k-points, further k-points of its own for the field's response): 2.4 min on 16 vCPUs (Intel Xeon).", "r²SCAN single point with band energies, 2 runs (36 atoms, 24 k-points): 34 s (bands at 105 k-points) and 53 s (bands at 197 k-points) on 16 vCPUs.", "r²SCAN single point with band energies (36 atoms, 24 k-points, bands at 1 k-point): 15 s on 4 vCPUs (Intel Xeon).", "Together these used 63 vCPU-minutes."]}}